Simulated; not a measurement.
{"formula": "Si", "space_group": "Fd-3m", "property": "the elastic constants, and the bulk, shear and Young's moduli, in a hybrid", "method": {"name": "small strains in a hybrid, starting from the crystal as relaxed in B3LYP", "program": "dft", "run_in": "B3LYP", "as_run": ["The DFT code strained the relaxed crystal in B3LYP. Its stresses are corrected for a coarse k-mesh by runs of r²SCAN."], "in_general": "The crystal is strained slightly along each independent direction, in the hybrid that relaxed it and its own magnetic order. Each cell's atoms are relaxed on a coarse k-mesh, and r²SCAN's change of stress on a fine one corrects for that, except in a magnetic or correlated insulator, or where a strain nearly closes r²SCAN's gap. The moduli are Hill's means at 0 K. The DFT code relaxes the crystal and each strained cell's atoms, and gives the stresses. Our own scripts combine them and fit the constants."}, "notes": ["The DFT code strained the relaxed crystal in B3LYP. Its stresses are corrected for a coarse k-mesh by runs of r²SCAN."], "values": {"bulk_modulus_in_GPa": 89, "shear_modulus_in_GPa": 70, "Young's_modulus_in_GPa": 167}, "structure": {"origin_choice": 2, "cell": {"a": 5.486}, "sites": [["Si", "8a", 0.125, 0.125, 0.125]], "relaxed_in": "B3LYP", "starting_structure": "a measured one from the Crystallography Open Database"}, "notes_on_the_results": {"notes": ["Elastic constants in GPa (atoms relaxed under strains of about 1%): C₁₁ = 163, C₁₂ = 52.5, C₄₄ = 82.9.", "A polycrystal, by Hill's mean: bulk modulus 89.3 GPa, shear modulus 70.4 GPa, Young's modulus 167 GPa, Poisson's ratio 0.19.", "Held at the hybrid's lattice and not its own, and with its atoms relaxed, r²SCAN gives a bulk modulus of 87.8 GPa and a shear modulus of 67.4 GPa."]}, "run_times": {"this_calculation": ["r²SCAN relaxation in a fixed cell for the elastic constants, 3 runs (2 atoms, 11×11×11 k-mesh): from 2 s (1 step) to 6 s (3 steps) on 4 vCPUs (AMD EPYC), summing to 13 s.", "B3LYP relaxation in a fixed cell for the elastic constants, 2 runs (2 atoms, 6×6×6 k-mesh): 7 s (2 steps) and 21 s (3 steps) on 16 vCPUs (Intel Xeon).", "r²SCAN single point for the elastic constants, 4 runs (2 atoms): from 1 s (6×6×6 k-mesh) to 2 s (11×11×11 k-mesh) on 4 vCPUs (AMD EPYC), summing to 6 s.", "Together these used 8.7 vCPU-minutes."]}}